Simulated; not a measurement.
{"film": "Ni2Si", "face": "δ-Ni₂Si(100)", "precursor": "Ni(Me-amd)2", "co_reactants": ["SiH4", "H2"], "abbreviations": {"HMe-amd": "N,N'-dimethylacetamidine, C4H10N2", "Me-amd": "N,N'-dimethylacetamidinate, C4H9N2"}, "about": "A calculated cycle of thermal atomic layer deposition (ALD), in growth on one face of the film itself, so it says nothing of nucleation on another material. Its values are calculated, and use a measurement only where they say so. The precursor and the process may never have been tried, and volatility wasn't calculated. * marks an adsorbed species, (g) a gas and (s) a solid. Formulas show which atoms are joined, and no multiple bonds.", "caveat": "In rev-vdW-DF2's tests of this slab with Cl, CO and an adatom, a finer k-mesh than the energies' moved an energy of adsorption by up to 0.007 eV (0.5%), a wider cell (where the site was the same) by 0.009 eV (0.7%), and more held layers by 0.07 eV (5.0%), where the percentages are of those energies' mean size. The film is taken to be this form of the crystal, though it may grow in another, or be amorphous.", "series": ["Thermal ALD on δ-Ni₂Si(100) with SiH4 and then H2, in which the metal's precursor changes", "Thermal ALD on δ-Ni₂Si(100) from Ni(Me-amd)2, in which the co-reactant changes", "Thermal ALD from Ni(Me-amd)2 and SiH4 and then H2, in which the film or its face changes"], "conditions": "Ni(Me-amd)2 at 10 Pa for 2 s, then SiH4 at 100 Pa for 10 s, then H2 at 100 Pa for 10 s, each followed by 5 s in vacuum.", "method": {"slab": "The slab was cut from the crystal at rev-vdW-DF2's lattice (a = 5.016, b = 3.715, c = 7.040 Å), and is 6.9 Å thick, with its lowest 44% of atoms held and Ni outermost. In rev-vdW-DF2 it had the lowest surface energy, by only 1 to 3%, of 57 endings of 9 low-index faces that aren't polar, each in its smallest cell, at chemical potentials midway between those of the film's equilibria with its two neighbouring solids.", "dft": "Plane-wave PAW DFT in our DFT code. Each adsorbed fragment and each step was calculated alone on a slab about 11 to 14 Å wide. Learned potentials proposed poses and paths, and rev-vdW-DF2 gave the structures and the adsorbates' harmonic vibrations. r²SCAN+rVV10, optB88-vdW and RPBE are single points on those. optB88-vdW is close kin to rev-vdW-DF2, so their agreement shows little. RPBE has no dispersion, and can leave a molecule unbound on those structures, which acts as a false barrier to its landing, so its kinetics means little for bulky precursors.", "network": "The steps were listed by rule: the loss of each ligand, the scissions of small fragments, chosen transfers of H and of ligands, and the ways to volatile products. A step outside that list may be faster. A metal complex or silane that any of our cycles doses is taken only in the pose in which it lands, even where a step makes it on the face. Some have a form that is lower by 0.2 to about 2 eV, so such a step can be far too slow. A larger ligand breaks down only by the one or two routes that a rough search with the learned potential PET-MAD found easiest, and takes H in one order. That choice matters: for one Ru precursor, adding other cycles' carbon fragments cut the growth 7 to 600 times, and the precursor's own deposition thousands of times.", "rates": "Harmonic transition-state theory, on the adsorbates' own modes less a saddle's lowest, with those under 50 cm⁻¹ raised to that, and ideal gases with their full entropy. There's no tunnelling, and equivalent paths count once. Diffusion and a molecule's landing in its adsorbed state are assumed to have no barrier. An atom joins or leaves a solid, with no barrier, as a bare adatom. On a flat face a lone one usually lies well above the solid, so the last ligand may leave more easily at a real step or island. A metal atom can also do so with one of the face's O, as at a kink, and in a further run with one halogen. Either can give etching, which may or may not be real. Where DFT's layers of a compound film's own elements, or of Al or Zn, gather into islands, atoms also pass straight between those and the solids, which can speed etching as well as growth, though a step's values are a lone adatom's. Other atoms first have to leave theirs.", "simulation": "Our own mean-field rate equations, with 15 sites a nm² and nothing fitted to measurements, ran from the clean face for up to 100 cycles. Residues can go on building up for thousands, so even a growth that isn't marked as still changing may later fall, or stop. By-products never return, one with a metal, Si or B but no C or H leaves no faster than its vapour pressure in that functional allows (where it isn't also a reactant, and the calculated solids and 100 Pa of O2 can make it up; RPBE's is often many powers of ten above the others', and can give false etching), and the face keeps its structure. In a cycle, residues stay on top and block the face, and a solid that their chemical potentials favour is only noted. The precursor was also run by itself, on the steps that all its cycles on this face share, and once more with its metal's carbides, nitrides, oxides and phosphides free to grow and one atomic layer of the film within reach. Any carbon of its own can also become graphite, with no barrier, in a third such run, and in no other. In those three its own O, and its N except on a nitride, are crowded as its other fragments are. No other solid has a surface of its own, so the model can miss the growth of an oxide that ends a real window. The cycles ended sooner only where they repeated exactly, or were very slow to integrate. Any others are marked as still changing if their deposit varied by over 5% plus 0.005 atoms a nm² in the last 30, unless they swing. A swing's mean can depend on the time steps. The metal and each calculated compound of the film's two elements can grow, with no barrier to nucleation or to mixing, though a bare metal atom reaches a compound only through its pure solid, and one atomic layer of the earlier film can react in each cycle, or in the whole of a reactant's run by itself. Many windows rest on that depth. Si or B that nothing takes up stays adsorbed, so its dose limits itself by assumption. Bare foreign adatoms that are under 1e-20 a site name no solid, unless the face also holds islands of them, or bare carbon chains.", "crowding": "A fragment's binding weakens as in DFT's layers of it, or of one with the same two or more atoms other than H, and steeply beyond the densest, which a small cell can make too sharp for a large ligand. Any other, and NH3, is raised by the layer's spreading pressure times its van der Waals footprint, and if it's volatile by at most its binding. Any attraction in DFT's layers is left out, unless single atoms gather into islands. A gas with a calculated vapour pressure counts as volatile above 1e-4 Pa, a sharp switch that can itself start or stop the growth. Only this cycle's own layers lend their curves, so another cycle on this face may crowd the same fragment differently. A molecule that may lie on top of the layer takes almost no room, so one that evaporates slowly can pile up past a layer. A metal complex's saddle is raised as its reactants are, and any other by the mean of its two sides. There are no hydrogen bonds between unlike species, so NH3 and H2O are hindered too much. In 5678 of our rev-vdW-DF2 calculations of a fragment or a saddle in a layer of another, made after this rule was chosen, the mean rise was 0.52 eV, and 0.80 eV by this rule, whose mean error was 0.50 eV (77% of the rises' mean size). 40% of those layers were of O, CO, Cl or F, and 75% on pure metals. A full layer can jam, since a step's products need their whole size in it, which can give a false lack of growth. Growth can be very sensitive to those sizes: making one residue 7% smaller cut one cycle's a hundredfold, and giving fragments that differ only in H their own sizes, in place of one, moved some onsets by over 200 K, in several functionals alike. The model also assumes that H crowds only H, that bare metal atoms crowd only each other, that a co-reactant's own O, N, halogen, Si, B, Al or Zn species crowd only each other (but for O beside a halide or oxide precursor), and that all the rest crowd each other. In DFT's layers those groups do crowd each other. The assumption stands in for a real layer's defects and for reactions on top of it, so the groups' amounts can add up to more than a real face holds. One further run has a single group. Where a layer was calculated in two cells, and its lone fragment binds more strongly in the wider one than in the narrower, that gain is left out, as is any smaller repulsion."}, "checks_against_measurements": ["This model missed our pass mark against published processes (70% of each outcome right, and temperatures within 50 K, better than guessing their median and 75% in order). So did an earlier version, whose cases guided its changes. It ran at its own doses, on flat faces, and is fitted to no case, but wasn't built blind to any. Growth counted, self-limited or not, at any temperature that the paper tried, unless one foreign solid stayed favoured. The figures are rev-vdW-DF2's. Its new cases are too few for a pass. Of 6 processes that grew the metal, it grew it in 3, but all of those are just old cases with one more dose. In 6 that grew an oxide or a nitride, it grew no metal, but nothing else either. For 7 precursors, its temperatures of decomposition were a mean 219 K from the published ones (42% of the absolute temperature; +162 K with its sign), or 120 K (23%; +40 K) if their carbon can become graphite, against 85 K for guessing their median. Many of the published ones are only upper bounds, and one is disputed. On the old cases, which are no test of the changes, it grew the metal in 19 of the 24 that did (RPBE in 4, and rev-vdW-DF2 in 2 if every adsorbate crowds every other), and wrongly in 3 of the 11 that didn't. It was off by 78 K (16%; +58 K) in 18 lowest reported temperatures of growth, against 47 K for guessing, and by 267 K (50%; +255 K) in 8 of decomposition, or 126 K (24%; +37 K) with graphite, against 86 K. Temperatures outside 50 to 650 °C count as those ends, and without graphite 9 of the 15 precursors didn't decompose below 650 °C. Most of the processes that grew the metal burn the ligands of Ru, Rh or Ir, and none confirms the model's growth from a chloride, or of a silicide or an aluminide.", "Against the tabulated enthalpies of 26 whole reactions of 12 precursors (halides, carbonyls and RuO₄), for each molecule of precursor, the mean absolute error was 1.57 eV (47% of the mean size) in rev-vdW-DF2, 1.59 (47%) in r²SCAN+rVV10, 1.94 (57%) in optB88-vdW and 1.76 (52%) in RPBE. Every one was too far uphill in every method, so the methods' spread doesn't show this error. VASP repeated three of them in all but RPBE, and was a further 0.05 to 0.36 eV uphill (2% to 13% of the error). In rev-vdW-DF2, 93 differences between them of over 0.3 eV (5.1 on average) were 15% off, and 95% had the right sign. So rev-vdW-DF2 missed our pass mark (0.5 eV and 15%). For 3 that burn two precursors' ligands, the mean absolute error was 5.53 eV (8.9% of the mean size) in rev-vdW-DF2, 4.46 (7.1%) in r²SCAN+rVV10, 5.67 (9.1%) in optB88-vdW and 4.88 (7.8%) in RPBE. So rev-vdW-DF2 missed our pass mark (the same).", "Against 15 barriers of small molecules on Ru, Rh, Ir and NiAl, derived from measurements (three are those of functionals that match molecular beams, one of them RPBE), the mean absolute error was 0.41 eV (46% of the mean size) in rev-vdW-DF2, 0.50 (55%) in r²SCAN+rVV10, 0.35 (39%) in optB88-vdW and 0.16 (18%) in RPBE. On average rev-vdW-DF2 put the 7 from the gas 0.56 eV (77%) too low, the 5 splittings on the surface 0.29 eV (31%) too low and the 3 recombinations 0.28 eV (22%) too high. In rev-vdW-DF2, 29 differences between them of over 0.2 eV (0.87 on average) were 58% off, and 86% had the right sign. So rev-vdW-DF2 missed our pass mark (0.2 eV and 25%, with differences under 50% off and 85% right in sign). RPBE met it. Trends between faces are barely tested. No measured case had a halogen, a precursor or a large ligand, or was on Mo or a silicide.", "Against 9 binding energies of H, O and small molecules on Ru, Rh and Ir, derived from measurements, the mean absolute error was 0.33 eV (29% of the mean size) in rev-vdW-DF2, 0.49 (43%) in r²SCAN+rVV10, 0.33 (29%) in optB88-vdW and 0.29 (25%) in RPBE. In rev-vdW-DF2, all of them were too strong. RPBE's error is mostly that of NH₃ and two alkanes, which it binds too weakly or not at all. In rev-vdW-DF2, 7 differences between them of over 0.2 eV (0.61 on average) were 25% off, and 100% had the right sign. So rev-vdW-DF2 missed our pass mark (0.2 eV and 25%, with differences under 50% off and 85% right in sign). Trends between faces are barely tested. No measured case had a halogen, a precursor or a large ligand, or was on Mo or a compound."], "this_network": {"fragments": 61, "steps": {"with a saddle": 89, "with no saddle on their lowest proposed path": 2, "with an estimated top": 1}, "layers": 16}, "how_steps_are_given": "Each functional's list is the reaction energy and the barrier (electronic, in eV), and log10 of the rate constant per second at 200, 300 and 400 °C. All are for the bare face, and count from reactants that lie apart, so crowding changes them. A rate is the constant times each reactant's coverage, and a landing's is for one site at its dose's pressure. The bonds and the prefactor are rev-vdW-DF2's, and the prefactor goes with the electronic barrier at 300 °C. The lists of fastest steps rank only scissions, chosen transfers and desorption, and not additions or most other reverse steps, which may be faster.", "cycle": {"simulation": "rev-vdW-DF2's at 50 °C", "outcome": "unlimited growth, off the film's composition", "its last cycle's balance for each Ni atom, to two figures, without traces but with side reactions, which an endless supply of gas can make huge": "Ni(Me-amd)2(g) + 2 SiH4(g) → NiSi2(s) + 2 CH3NC(CH3)NCH2(g) + 5 H2(g)", "doubt": "For its gases to leave at 50 °C, the model's crowding has to weaken their binding: CH3NC(CH3)NCH2's by at least 1.4 eV. On a real face they may stay, or react in another way.", "route": "One closed route along that cycle's net flows, for one unit of NiSi2. Others run beside it, so its net reaction needn't be the balance. On balance this route takes up no H2.", "net": {"reaction": "Ni(Me-amd)2(g) + 2 SiH4(g) → NiSi2(s) + 2 CH3NC(CH3)NCH2(g) + 5 H2(g)", "electronic energy, and free energy at 200, 300 and 400 °C with each gas at 1 bar, in eV": {"rev-vdW-DF2": [0.4, -2.35, -2.83, -3.33], "r²SCAN+rVV10": [0.71, -2.04, -2.53, -3.02], "optB88-vdW": [0.73, -2.03, -2.51, -3.01], "RPBE": [0.52, -2.24, -2.72, -3.21]}, "agreement": "The functionals agree on the sign at 300 °C, where they differ by up to 0.32 eV, or 12% of its mean size.", "by_other_methods": {"about": "Enthalpy at 298 K, partly from measurement. The gases and the solid's free atoms are in each method, in Gaussians, with rev-vdW-DF2's vibrations. The atoms condense by their elements' measured enthalpies of sublimation (CRC Handbook, 2000), and a compound forms from its elements in rev-vdW-DF2. It has no spin–orbit coupling, whose lowering of a heavy atom would put deposition further downhill. No rate or simulation uses it. Against the tabulated enthalpies of 12 reductions of gaseous halides and oxides by H₂, the mean absolute error was 0.46 eV (20% of the mean size) in ωB97M-V, 0.55 (23%) in ωB97M(2) and 0.35 (15%) in CCSD(T). So ωB97M-V missed our pass mark (0.5 eV and 15%). On the 26 reactions by which the slabs' methods were checked, the mean absolute error was 0.72 eV (21% of the mean size) in ωB97M-V, 0.85 (25%) in ωB97M(2) and 0.32 (9.4%) in CCSD(T). On the 3 that burn ligands, the mean absolute error was 1.68 eV (2.7% of the mean size) in ωB97M-V, 1.68 (2.7%) in ωB97M(2) and 0.32 (2.1%) in CCSD(T) (on the 1 that gave a value). No scored case had Rh or Ir. The double hybrid ωB97M(2) can break down on Ni and Co complexes: it gives 4.0 eV for Ni(CO)4 → Ni + 4 CO, over twice CCSD(T)'s 1.9. No scored case had Co.", "enthalpy_at_25_°C_eV": {"CCSD(T)": 0.22, "ωB97M-V": 0.01, "ωB97M(2)": 0.88}}}, "doses": [{"dose": "Ni(Me-amd)2", "sum": "1/3 NiSi2(s) + Ni(Me-amd)2(g) → 2/3 Ni2Si(s) + 2 CH3NC(CH3)NCH2(g) + H2(g)", "steps": [{"step": "Ni(Me-amd)2(g) → Ni(Me-amd)2*", "rev-vdW-DF2": [-4.35, 0.0, 3.7, 3.7, 3.7], "r²SCAN+rVV10": [-4.62, 0.0, 3.7, 3.7, 3.7], "optB88-vdW": [-4.39, 0.0, 3.7, 3.7, 3.7], "RPBE": [-1.92, 0.0, 3.7, 3.7, 3.7]}, {"step": "Ni(Me-amd)2* → Ni(Me-amd)* + Me-amd*", "note": "Its lowest proposed path had no saddle. Any further barrier is the height of a pose on that path over the lowest one.", "rev-vdW-DF2": [-0.32, 0.0, 13.0, 13.1, 13.0], "r²SCAN+rVV10": [-0.47, 0.0, 13.0, 13.1, 13.1], "optB88-vdW": [-0.27, 0.0, 13.0, 13.1, 13.1], "RPBE": [-0.55, 0.0, 13.0, 13.1, 13.1], "log10_prefactor": 13.1}, {"step": "Ni(Me-amd)* → Ni* + Me-amd*", "rev-vdW-DF2": [0.11, 0.4, 8.8, 9.5, 10.0], "r²SCAN+rVV10": [0.2, 0.48, 7.9, 8.8, 9.4], "optB88-vdW": [0.05, 0.36, 9.2, 9.8, 10.3], "RPBE": [0.02, 0.26, 10.3, 10.7, 11.1], "bonds_at_the_saddle": "Ni–N 2.76 Å", "log10_prefactor": 13.0}, {"step": "Me-amd* → CH3NC(CH3)NCH2* + H*", "times": "2", "rev-vdW-DF2": [0.19, 0.84, 5.5, 6.8, 7.8], "r²SCAN+rVV10": [0.16, 0.83, 5.7, 7.0, 7.9], "optB88-vdW": [0.27, 0.96, 4.3, 5.8, 6.9], "RPBE": [0.27, 0.94, 4.5, 6.0, 7.1], "bonds_at_the_saddle": "C–H 1.55 Å", "log10_prefactor": 14.2}, {"step": "CH3NC(CH3)NCH2* → CH3NC(CH3)NCH2(g)", "times": "2", "rev-vdW-DF2": [2.77, 2.77, -9.8, -4.9, -1.4], "r²SCAN+rVV10": [3.11, 3.11, -13.5, -7.9, -4.0], "optB88-vdW": [2.75, 2.75, -9.6, -4.7, -1.3], "RPBE": [1.47, 1.47, 4.0, 6.5, 8.3], "log10_prefactor": 19.4}, {"step": "2 H* → H2*", "rev-vdW-DF2": [-0.04, 0.4, 9.3, 10.1, 10.7], "r²SCAN+rVV10": [-0.05, 0.37, 9.7, 10.4, 10.9], "optB88-vdW": [-0.09, 0.4, 9.4, 10.2, 10.7], "RPBE": [-0.01, 0.47, 8.7, 9.6, 10.2], "bonds_at_the_saddle": "H–H 1.59 Å", "log10_prefactor": 13.7}, {"step": "H2* → H2(g)", "rev-vdW-DF2": [0.58, 0.58, 9.0, 9.9, 10.6], "r²SCAN+rVV10": [0.73, 0.73, 7.4, 8.6, 9.5], "optB88-vdW": [0.52, 0.52, 9.7, 10.5, 11.1], "RPBE": [0.37, 0.37, 11.2, 11.7, 12.1], "log10_prefactor": 15.0}, {"step": "Ni* → Ni(s)", "reaction_energy_eV": {"rev-vdW-DF2": -0.06, "r²SCAN+rVV10": -0.2, "optB88-vdW": -0.02, "RPBE": 0.08}}, {"step": "2/3 NiSi2(s) → 1/3 Ni2Si(s) + Si*", "times": "2", "reaction_energy_eV": {"rev-vdW-DF2": -0.32, "r²SCAN+rVV10": -0.2, "optB88-vdW": -0.32, "RPBE": -0.39}}, {"step": "1/2 Ni(s) + Si* → 1/2 NiSi2(s)", "times": "2", "reaction_energy_eV": {"rev-vdW-DF2": -0.05, "r²SCAN+rVV10": -0.16, "optB88-vdW": -0.03, "RPBE": 0.04}}]}, {"dose": "SiH4", "sum": "2/3 Ni2Si(s) + 2 SiH4(g) → 4/3 NiSi2(s) + 4 H2(g)", "steps": [{"step": "SiH4(g) → SiH4*", "times": "2", "rev-vdW-DF2": [-1.7, 0.0, 5.2, 5.1, 5.1], "r²SCAN+rVV10": [-2.01, 0.0, 5.2, 5.1, 5.1], "optB88-vdW": [-1.55, 0.0, 5.2, 5.1, 5.1], "RPBE": [-1.1, 0.0, 5.2, 5.1, 5.1]}, {"step": "SiH4* → SiH3* + H*", "times": "2", "rev-vdW-DF2": [-0.44, 0.1, 12.1, 12.2, 12.3], "r²SCAN+rVV10": [-0.53, 0.15, 11.6, 11.8, 12.0], "optB88-vdW": [-0.3, 0.09, 12.2, 12.3, 12.4], "RPBE": [-0.38, 0.02, 13.0, 13.0, 13.0], "bonds_at_the_saddle": "Si–H 2.10 Å", "log10_prefactor": 13.1}, {"step": "SiH3* → SiH2* + H*", "times": "2", "rev-vdW-DF2": [0.37, 0.37, 9.9, 10.5, 11.0], "r²SCAN+rVV10": [0.43, 0.43, 9.4, 10.1, 10.7], "optB88-vdW": [0.39, 0.41, 9.6, 10.3, 10.8], "RPBE": [0.35, 0.37, 9.9, 10.5, 11.0], "bonds_at_the_saddle": "Si–H 2.37 Å", "log10_prefactor": 13.8}, {"step": "SiH2* → SiH* + H*", "times": "2", "rev-vdW-DF2": [0.03, 0.34, 10.3, 10.8, 11.2], "r²SCAN+rVV10": [0.02, 0.41, 9.5, 10.2, 10.7], "optB88-vdW": [0.06, 0.37, 9.9, 10.5, 10.9], "RPBE": [-0.06, 0.3, 10.6, 11.1, 11.5], "bonds_at_the_saddle": "Si–H 2.30 Å", "log10_prefactor": 13.8}, {"step": "SiH* → Si* + H*", "times": "2", "rev-vdW-DF2": [-0.02, 0.22, 11.4, 11.7, 12.0], "r²SCAN+rVV10": [0.17, 0.29, 10.7, 11.1, 11.5], "optB88-vdW": [0.01, 0.29, 10.7, 11.2, 11.5], "RPBE": [-0.05, 0.37, 9.9, 10.5, 10.9], "bonds_at_the_saddle": "Si–H 1.91 Å", "log10_prefactor": 13.7}, {"step": "Ni2Si(s) + Si* → 2 NiSi(s)", "times": "2/3", "reaction_energy_eV": {"rev-vdW-DF2": 0.07, "r²SCAN+rVV10": 0.05, "optB88-vdW": 0.05, "RPBE": 0.2}}, {"step": "NiSi(s) + Si* → NiSi2(s)", "times": "4/3", "reaction_energy_eV": {"rev-vdW-DF2": 0.44, "r²SCAN+rVV10": 0.28, "optB88-vdW": 0.45, "RPBE": 0.49}}, {"step": "2 H* → H2*", "times": "4", "values": "as above"}, {"step": "H2* → H2(g)", "times": "4", "values": "as above"}]}]}, "competing_reactions": {"fastest_steps_of_each_reactant_and_ligand": {"Ni(Me-amd)2*": [{"step": "Ni(Me-amd)2* → Ni(Me-amd)* + Me-amd*", "values": "as above"}, {"step": "Ni(Me-amd)2* → Ni(CH3NC(CH3)NCH2)(Me-amd)* + H*", "rev-vdW-DF2": [0.15, 0.77, 5.9, 7.1, 7.9], "r²SCAN+rVV10": [-0.01, 0.77, 5.9, 7.1, 8.0], "optB88-vdW": [0.25, 0.86, 4.9, 6.3, 7.3], "RPBE": [0.19, 0.98, 3.6, 5.2, 6.3], "bonds_at_the_saddle": "C–H 1.74 Å", "log10_prefactor": 13.9}, {"step": "Ni(Me-amd)2* + H* → Ni(Me-amd)* + HMe-amd*", "note": "Its top is the highest of several saddles.", "rev-vdW-DF2": [-0.4, 0.89, 4.0, 5.6, 6.8], "r²SCAN+rVV10": [-0.53, 0.89, 4.0, 5.6, 6.8], "optB88-vdW": [-0.36, 0.88, 4.1, 5.7, 6.8], "RPBE": [-0.63, 0.76, 5.4, 6.7, 7.7], "bonds_at_the_saddle": "Ni–N 1.96 Å, N–H 1.43 Å", "log10_prefactor": 13.5}, {"step": "Ni(Me-amd)2* → Ni(Me-amd)2(g)", "rev-vdW-DF2": [4.35, 4.35, -24.0, -16.1, -10.6], "r²SCAN+rVV10": [4.62, 4.62, -26.9, -18.5, -12.6], "optB88-vdW": [4.39, 4.39, -24.4, -16.4, -10.8], "RPBE": [1.92, 1.92, 2.0, 5.3, 7.7], "log10_prefactor": 22.2}], "SiH4*": [{"step": "SiH4* → SiH3* + H*", "values": "as above"}, {"step": "SiH4* → SiH4(g)", "rev-vdW-DF2": [1.7, 1.7, -2.0, 1.0, 3.2], "r²SCAN+rVV10": [2.01, 2.01, -5.3, -1.7, 0.8], "optB88-vdW": [1.55, 1.55, -0.4, 2.4, 4.3], "RPBE": [1.1, 1.1, 4.4, 6.3, 7.6], "log10_prefactor": 16.0}], "H2*": [{"step": "H2* → 2 H*", "rev-vdW-DF2": [0.04, 0.44, 9.3, 10.0, 10.5], "r²SCAN+rVV10": [0.05, 0.41, 9.6, 10.2, 10.7], "optB88-vdW": [0.09, 0.48, 8.9, 9.6, 10.2], "RPBE": [0.01, 0.48, 8.9, 9.7, 10.2], "bonds_at_the_saddle": "H–H 1.59 Å", "log10_prefactor": 13.9}, {"step": "H2* → H2(g)", "values": "as above"}], "Me-amd*": [{"step": "Me-amd* → CH3NC(CH3)NCH2* + H*", "values": "as above"}]}, "the_precursor_alone": {"about": "One dose and purge of the precursor on the clean face at 400 °C, in rev-vdW-DF2's simulation.", "gases_given_off_less_taken_up_per_nm2": {"H2(g)": 240000, "CH3NC(CH3)NCH2(g)": 210000, "Ni(Me-amd)2(g)": -130000, "HCN(g)": 110000, "C2H2(g)": 53000, "C2H4(g)": 2600, "HMe-amd(g)": 32}, "left_on_each_nm2": {"C2*": 3.9, "Ni*": 3.9}, "one_of_its_routes": "Ni(Me-amd)2(g) → Ni(s) + 2 CH3NC(CH3)NCH2(g) + H2(g)", "steps": [{"step": "Ni(Me-amd)2(g) → Ni(Me-amd)2*", "values": "as above"}, {"step": "Ni(Me-amd)2* → Ni(Me-amd)* + Me-amd*", "values": "as above"}, {"step": "Ni(Me-amd)* → Ni* + Me-amd*", "values": "as above"}, {"step": "Me-amd* → CH3NC(CH3)NCH2* + H*", "times": "2", "values": "as above"}, {"step": "CH3NC(CH3)NCH2* → CH3NC(CH3)NCH2(g)", "times": "2", "values": "as above"}, {"step": "2 H* → H2*", "values": "as above"}, {"step": "H2* → H2(g)", "values": "as above"}, {"step": "Ni* → Ni(s)", "values": "as above"}]}, "by_thermodynamics": {"about": "Each reactant's most favourable overall reaction by itself or with the film, whatever its rate, among the calculated solids and this network's gases, by rev-vdW-DF2's free energy at 300 °C.", "Ni(Me-amd)2": {"reaction": "15 Ni2Si(s) + Ni(Me-amd)2(g) → Ni31Si12(s) + Si3N4(s) + 7/2 C(s) + 9/2 CH4(g)", "electronic energy, and free energy at 200, 300 and 400 °C with each gas at 1 bar, in eV": {"rev-vdW-DF2": [-8.43, -10.27, -10.58, -10.87], "r²SCAN+rVV10": [-9.16, -11.0, -11.3, -11.6], "optB88-vdW": [-9.36, -11.19, -11.5, -11.8], "RPBE": [-7.14, -8.97, -9.28, -9.58]}, "agreement": "The functionals agree on the sign at 300 °C, where they differ by up to 2.22 eV, or 21% of its mean size."}, "SiH4": {"reaction": "Ni2Si(s) + SiH4(g) → 2 NiSi(s) + 2 H2(g)", "electronic energy, and free energy at 200, 300 and 400 °C with each gas at 1 bar, in eV": {"rev-vdW-DF2": [-0.6, -1.09, -1.18, -1.27], "r²SCAN+rVV10": [-0.51, -1.0, -1.09, -1.19], "optB88-vdW": [-0.48, -0.97, -1.06, -1.16], "RPBE": [-0.32, -0.81, -0.9, -0.99]}, "agreement": "The functionals agree on the sign at 300 °C, where they differ by up to 0.28 eV, or 26% of its mean size."}, "H2": "none"}, "decomposition_in_the_gas": {"method": "Single points in Gaussian bases in our DFT code, on PBE0-D3(BJ) structures, for the single steps that a search with the learned potential OrbMol-v2 found likeliest. Saddles have transition-state theory's rates, and bonds that break without one a ceiling, from rejoining at every collision. The rates are for 10 Pa of the vapour in 100 Pa of N2, and are forward ones alone, so less is lost where the products rejoin. Surfaces, chains and routes of several steps aren't counted, and can be far faster. Against 5 measured rates of silanes' and aluminium alkyls' eliminations at high pressure, the rates were off by a mean factor of 18.1 in ωB97M-V, 19.8 in PBE0-D3(BJ) and 86.0 in r²SCAN-D4. As free-energy barriers, in ωB97M-V, 8 differences between them of over 0.2 eV (0.68 on average) were 29% off, and 100% had the right sign. So ωB97M-V missed our pass mark (tenfold, with differences under 50% off and 85% right in sign). No transition metal's rate was checked, nor the slowing at low pressure. These rates aren't in the simulation.", "Ni(Me-amd)2": {"fastest_at_400_°C": "Ni(Me-amd)2 → NiH(Me-amd) + CH3NC(CH3)NCH2", "doubts": ["Some of these results are doubtful; see the notes after them."], "log10 of a ceiling on the calculated channels' forward rate per second at 200, 300 and 400 °C": {"ωB97M-V": [-7.4, -2.3, 1.3], "PBE0-D3(BJ)": [-8.8, -3.4, 0.4], "r²SCAN-D4": [-7.5, -3.5, -0.3], "ωB97M(2)": [-10.5, -4.7, -1.8], "CCSD(T)": [-9.3, -5.1, -1.8]}, "notes_on_the_results": {"doubts": ["The fastest channel, Ni(Me-amd)2 → NiH(Me-amd) + CH3NC(CH3)NCH2, needs a change of spin, so its real rate may be lower by many powers of ten.", "ωB97M-V's energy of Ni(Me-amd)2 → NiH(Me-amd) + CH3NC(CH3)NCH2 is 43 kJ/mol below CCSD(T)'s 326 (both electronic), so the main value is unsure.", "The energy of Ni(Me-amd)2 → NiH(Me-amd) + CH3NC(CH3)NCH2 by ωB97M(2) lies 43 kJ/mol outside the other functionals' 283 to 305 (all electronic). Either side may be wrong."]}}, "SiH4": {"fastest_at_400_°C": "SiH4 → SiH2 + H2", "doubts": ["This molecule is one of the check's. At 837 °C and high pressure, ωB97M-V's rate for single molecules is 7.4 times too slow."], "log10 of the calculated channels' forward rate per second at 200, 300 and 400 °C": {"ωB97M-V": [-13.9, -9.4, -6.3], "PBE0-D3(BJ)": [-14.8, -10.2, -6.9], "r²SCAN-D4": [-15.2, -10.5, -7.2], "ωB97M(2)": [-14.9, -10.2, -7.0], "CCSD(T)": [-14.4, -9.8, -6.7]}}, "H2": {"fastest_at_400_°C": "H2 → 2 H", "log10 of a ceiling on the calculated channels' forward rate per second at 200, 300 and 400 °C": {"ωB97M-V": [-39.8, -31.6, -25.8], "PBE0-D3(BJ)": [-38.0, -30.1, -24.5], "r²SCAN-D4": [-39.4, -31.3, -25.6], "ωB97M(2)": [-39.8, -31.6, -25.8], "CCSD(T)": [-40.2, -31.9, -26.1]}}}}, "simulated_growth": {"about": "Simulated every 25 °C. Growth is the metal's atoms a nm² in the last cycle, and counts from 0.15. It's unlimited, as in chemical vapour deposition, if it's over 30 or if a dose of the precursor by itself still deposits over a quarter as much after 200 to 1,900 s of it, on the shared steps, which lack any traps or routes that this cycle's add. That deposit may then still be changing, by tenfold or more. What one reactant deposits otherwise is named at about that share, and etching is a net loss of the metal. Such rates assume an endless supply of gas. Self-limited growth needn't be saturated, since the cycle may clear the residues that stop a reactant by itself. A window is where growth is self-limited, the metal's share of the deposit is within 9 at.% of the film's, the precursor doesn't go on depositing with its residues, and no foreign solid is named. One is named only if it's favoured at the end of every dose (in unlimited growth, of the precursor's), among the elements and the incomplete set of compounds, nearly all binary, that were calculated. The face also has to hold over one atom a nm² of each of its foreign elements, even if only in whole ligands, so a solid may be favoured within a window too. Of several, the one that gains most for each of its atoms is named, though another may be more stable. All four functionals put every checked deposition from a halide, a carbonyl or RuO4 too far uphill, by about half of its enthalpy's mean size, so a lack of growth, or etching, may be false even where they agree.", "doubt": "Any metal from the precursor by itself grows at this compound face's rates, though it would soon cover the face, so such growth may be false. As the precursor lands, a ligand already lets go of much of its hold on the metal, so its binding includes that, and its first barriers aren't those of the whole molecule. Whether a search finds such a form is partly chance, and can make similar precursors' binding differ by over 2 eV. The precursor's carbon has no sink in the model's main runs, so any that stays shuts the face, and limits the growth by assumption. A lack of deposition by the precursor alone, or a window's upper end, is therefore no sign that it's stable. In the other limit, if its carbon can also become graphite with no barrier, which may be too easy, the precursor alone first goes on depositing at 50 °C in rev-vdW-DF2. Only bare C atoms and chains become graphite, so any other fragments can jam the face, and delay that by over 100 K. In rev-vdW-DF2 the equations couldn't be integrated at some temperatures up to 400 °C, which count as giving no growth. In rev-vdW-DF2 at 125 to 150 °C a dose converts or removes nearly all of the main solid in the one layer within reach, so with a deeper reach it might go on. Near or below the simulated amounts of Si*, DFT's layers rebuild the face or react, so their saturation is unsure, and a real face may go on reacting.", "rev-vdW-DF2": {"outcomes": {"50 to 75 °C": "unlimited growth, off the film's composition", "100 °C": "the equations couldn't be integrated", "125 to 150 °C": "unlimited growth, off the film's composition, with solid Si3N4 favoured; a dose converts or removes nearly all of the main solid within reach, so the amounts may depend on that assumed depth", "175 °C": "unlimited growth, off the film's composition, with solid Si3N4 favoured", "200 to 650 °C": "unlimited growth, off the film's composition, with solid C favoured"}, "°C": [150, 200, 250, 300, 350, 400], "Ni in a cycle": [38000, 160000, 150000, 140000, 140000, 130000], "Si in a cycle": [75000, 310000, 300000, 290000, 280000, 270000], "Ni from the precursor alone, with no sink for its carbon": [21000, 160000, 150000, 140000, 140000, 130000], "Ni from the precursor alone, if its residues can form solids, and its carbon graphite, with no barrier": [38000, 160000, 150000, 140000, 140000, 130000], "C left in broken ligands by its first dose": [12, 8.3, 8.5, 8.1, 7.8, 7.8]}, "r²SCAN+rVV10": {"outcomes": {"50 to 100 °C": "unlimited growth, off the film's composition", "125 to 175 °C": "unlimited growth, off the film's composition, with solid Si3N4 favoured; a dose converts or removes nearly all of the main solid within reach, so the amounts may depend on that assumed depth", "200 °C": "unlimited growth, off the film's composition, with solid Si3N4 favoured", "225 to 650 °C": "unlimited growth, off the film's composition, with solid C favoured"}, "°C": [100, 150, 200, 250, 300, 350, 400], "Ni in a cycle": [32, 1300, 15000, 86000, 130000, 130000, 130000], "Si in a cycle": [65, 2600, 31000, 170000, 260000, 260000, 270000], "Ni from the precursor alone, with no sink for its carbon": [56, 170, 15000, 86000, 130000, 130000, 130000], "Ni from the precursor alone, if its residues can form solids, and its carbon graphite, with no barrier": [56, 280, 15000, 86000, 130000, 130000, 130000], "C left in broken ligands by its first dose": [16, 12, 8.1, 8.1, 8.8, 8.9, 8.5]}, "optB88-vdW": {"outcomes": {"50 to 100 °C": "unlimited growth, off the film's composition", "125 to 150 °C": "unlimited growth, off the film's composition, with solid Si3N4 favoured", "175 to 650 °C": "unlimited growth, off the film's composition, with solid C favoured"}, "°C": [100, 150, 200, 250, 300, 350, 400], "Ni in a cycle": [500, 8400, 76000, 150000, 140000, 140000, 130000], "Si in a cycle": [1000, 17000, 150000, 300000, 290000, 280000, 270000], "Ni from the precursor alone, with no sink for its carbon": [500, 8400, 76000, 150000, 140000, 140000, 130000], "Ni from the precursor alone, if its residues can form solids, and its carbon graphite, with no barrier": [500, 8400, 76000, 150000, 140000, 140000, 130000], "C left in broken ligands by its first dose": [18, 11, 5.0, 5.0, 4.6, 4.5, 4.6]}, "RPBE": {"outcomes": {"50 to 225 °C": "unlimited growth, off the film's composition", "250 to 275 °C": "unlimited growth, off the film's composition, with solid C favoured", "300 to 650 °C": "unlimited growth, off the film's composition"}, "°C": [100, 150, 200, 250, 300, 350, 400], "Ni in a cycle": [1900, 28000, 160000, 150000, 140000, 140000, 130000], "Si in a cycle": [3800, 56000, 180000, 170000, 160000, 150000, 150000], "Ni from the precursor alone, with no sink for its carbon": [1900, 28000, 160000, 150000, 140000, 140000, 130000], "Ni from the precursor alone, if its residues can form solids, and its carbon graphite, with no barrier": [1900, 28000, 160000, 150000, 140000, 140000, 130000], "C left in broken ligands by its first dose": [0.17, 0, 0, 0, 0, 0, 0]}, "rev-vdW-DF2, if every adsorbate crowds every other": {"50 to 125 °C": "no growth of Ni2Si", "150 °C": "no growth of Ni2Si, with solid C favoured", "175 to 275 °C": "no growth of Ni2Si", "300 to 650 °C": "unlimited growth, off the film's composition, with solid C favoured"}}, "one_simulated_cycle": {"about": "Cycle 100 of rev-vdW-DF2's simulation at 50 °C, on each nm². Only the largest amounts are given.", "doses": [{"dose": "Ni(Me-amd)2", "gases_given_off_less_taken_up": {"CH3NC(CH3)NCH2(g)": 160, "Ni(Me-amd)2(g)": -84, "H2(g)": 82, "HMe-amd(g)": 0.018}, "left_after_its_purge": {"CH3NC(CH3)NCH2*": 4.0, "SiN(C(CH3)(NCH3))(CH3)*": 3.0, "Ni*": 2.0, "CH3CNC*": 0.11}, "change_in_solids": {"Ni(s)": 41, "Ni2Si(s)": 21, "NiSi2(s)": -5.0, "Ni3Si(s)": 0.27, "Ni31Si12(s)": 0.063}}, {"dose": "SiH4", "gases_given_off_less_taken_up": {"H2(g)": 340, "SiH4(g)": -170, "CH3NC(CH3)NCH2(g)": 3.0}, "left_after_its_purge": {"Si*": 15, "CH3NC(CH3)NCH2*": 3.9, "CH3CNC*": 0.11, "CH2NC(CH3)NC*": 0.068}, "change_in_solids": {"NiSi2(s)": 88, "Ni(s)": -41, "Ni2Si(s)": -21, "Ni3Si(s)": -0.27, "Ni31Si12(s)": -0.063}}, {"dose": "H2", "gases_given_off_less_taken_up": {"H2(g)": -1.2, "HMe-amd(g)": 1.1}, "left_after_its_purge": {"Si*": 15, "CH3NC(CH3)NCH2*": 2.8, "CH3CNC*": 0.11}, "change_in_solids": {}}]}, "simulated_window_up_to_400_°C": {"rev-vdW-DF2": "none", "r²SCAN+rVV10": "none", "optB88-vdW": "none", "RPBE": "none", "agreement": "No functional has one.", "rev-vdW-DF2, if every adsorbate crowds every other": "none"}}